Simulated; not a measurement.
{"formula": "LiF", "space_group": "Fm-3m", "property": "sound speeds, the Debye temperature, and rough estimates of the thermal conductivity", "method": {"name": "Christoffel's equation for sound, starting from the crystal as relaxed in rVV10", "program": "VASP 6.6.1", "run_in": "rVV10", "by_quantity": ["Debye temperature, longitudinal speed of sound, transverse speed of sound: rVV10, from the elastic constants"], "in_general": "The elastic constants, from strained cells in the ground state's own method, give the speeds and the Debye temperature. Cahill's model gives the conductivity of a glass, and Slack's formula a rough one for the crystal, with no scattering calculated and the anharmonicity guessed from Poisson's ratio. In our test on 51 measured crystals, with r²SCAN's elastic constants, Slack's was typically off by a factor of 2.6, either way. The ground state's own program gives the stresses. Our own scripts fit the elastic constants to them, and apply the published formulas."}, "structure": {"cell": {"a": 4.031}, "sites": [["Li", "4a", 0, 0, 0], ["F", "4b", 0.5, 0.5, 0.5]], "relaxed_in": "rVV10", "starting_structure": "a measured one from the Crystallography Open Database"}, "values": {"longitudinal_sound_speed_of_a_polycrystal_in_km/s": 7.36, "shear_sound_speed_of_a_polycrystal_in_km/s": 4.42, "Debye_mean_of_the_sound_speeds_in_km/s": 4.87, "highest_sound_speed_in_any_direction_in_km/s": 7.72, "lowest_sound_speed_in_any_direction_in_km/s": 3.84, "acoustic_impedance_of_a_polycrystal_in_MRayl": 19.3, "Debye_temperature_from_the_elastic_constants_in_K": 719, "least_lattice_thermal_conductivity_at_300_K_by_Cahill's_model_in_W/(m_K)": 1.63, "lattice_thermal_conductivity_at_300_K_by_Slack's_formula_in_W/(m_K)": 36.4}, "notes_on_the_results": {"notes": ["Sound, from the elastic constants by VASP's rVV10: in a polycrystal 7.36 km/s lengthwise and 4.42 in shear, from a bulk modulus of 73.7 GPa, a shear modulus of 51.4 GPa and a density of 2.63 g/cm³. Its acoustic impedance is 19.3 MRayl.", "The three waves' speeds in km/s are 6.91, 4.86 and 4.86 along a. Over all directions they range from 3.84 to 7.72.", "Debye temperature: 719 K, from a mean speed of 4.87 km/s, which is over the single crystal's directions and weights the slowest waves most.", "Cahill's model gives 1.63 W/(m K) at 300 K for the conductivity that its lattice would have as a glass, which is roughly the least that it could have.", "Slack's formula gives 36 W/(m K) at 300 K, for 2 atoms in the primitive cell and a Grüneisen parameter of 1.35, which is only guessed from Poisson's ratio, 0.22. No scattering of phonons was calculated."]}, "run_times": {"this_calculation": ["The learned potential PET-OMat, finite-difference Hessian to precondition DFT's relaxation, 2 runs (2 atoms): 1 s each on 4 vCPUs (AMD EPYC).", "VASP, rVV10 relaxation in a fixed cell for the elastic constants, 2 runs (2 atoms, 10×10×10 k-mesh, 1 step): 10 to 11 s each on 16 vCPUs (AMD EPYC).", "Together these used 5.7 vCPU-minutes."]}}